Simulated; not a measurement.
{"formula": "LaPt4Ge12", "space_group": "Im-3", "property": "phonon-limited electrical resistivity", "method": {"name": "An attempt at harmonic phonons and their coupling to the electrons by linear response in PBEsol, with spin–orbit coupling, and then at the Boltzmann equation, whose result our own script scales to the converged plasma energy", "program": "dft"}, "notes": ["The second relaxation has no spin–orbit coupling.", "It's in PBEsol since we don't run r²SCAN's linear response with spin–orbit coupling."], "caution": "Some of these results are doubtful; see the notes after them.", "structure": {"cell": {"a": 8.659}, "sites": [["La", "2a", 0, 0, 0], ["Pt", "8c", 0.25, 0.25, 0.25], ["Ge", "24g", 0, 0.1508, 0.3554]], "relaxed_in": "r²SCAN", "starting_structure": "a calculated one from the Materials Project"}, "values": {"resistivity_300K_microohm_cm": null}, "ground_state": {"method": "r²SCAN", "program": "dft", "energy_above_hull_meV_per_atom": 10, "magnetic_order": "none"}, "notes_on_the_results": {"notes": ["No value is given. Its Fermi surface has features that are too fine for the mesh. There were 2 runs, in which the phonons' mesh, the k-points and the Fermi surface's mesh stood for supercells of the following widths. At 15, 30 and 90 Å, the Fermi surface wasn't well resolved, and λ was 1.15. At 15, 30 and 119 Å, the Fermi surface wasn't well resolved, and λ was 1.16. No larger mesh was tried, by our limits on a calculation's memory and time.", "The run's numbers follow all the same. They may be far off.", "The DFT code relaxed the crystal again in PBEsol, where its volume is 1.4% smaller. Linear response gave its harmonic phonons and their coupling to the electrons, with spin–orbit coupling, on a mesh that stands for a supercell 15 Å wide. The electrons' smearing of 0.4 eV, with which the phonons were calculated, can hide a weak charge-density wave. For the sums over the Fermi surface, the phonons and their coupling were interpolated onto a much denser mesh.", "By the Boltzmann equation, phonons give a perfect crystal 103 μΩ cm at 300 K.", "Carriers, in PBEsol: a plasma energy of 3.23 eV, 0.68 states per eV per atom at the Fermi level, and a root mean square speed of 0.33 × 10⁶ m/s. The density of states is averaged over much less than 0.1 eV, and a mean over that range differs from it.", "Scattering: λ = 1.16, and λ_tr = 1.14 with each collision counted by how much it turns the current. Half of λ_tr comes from phonons under 12.0 meV. The lifetime, by Drude's formula, is 4.53 fs.", "In μΩ cm, the resistivity is 1207 λ_tr over the square of the plasma energy in eV, times 0.97 for how fully 300 K excites the phonons, and times 0.81 for the rest: the current favours the states that scatter least, and the bands change within kT of the Fermi level. With only the temperature and the phonons' excitation changed, as in Ziman's formula, it rises by 0.354% per K at 300 K, and falls to 18.8 μΩ cm at 77 K, where that formula errs high. Half of the resistivity at 77 K comes from phonons under 8.5 meV.", "The mean free path, weighted by the current, is 2.61 nm. That is so short that a real crystal's resistivity would begin to saturate, below this value. A square wire 8 nm wide along an edge of the cubic cell would have 129 μΩ cm, if its walls scatter every electron diffusely. Wires in other directions may differ: in our two tests on cubic metals, they gave up to 7% more in NiAl, and about twice as much in ReO₃.", "By Drude's formula, the resistivity is scaled from the plasma energy on the Fermi surface's mesh to the converged one. The mean free path isn't scaled, and its change with the mesh isn't given. With an eighth of the points on the mesh for the Fermi surface, the resistivity comes out within 1%, and the wire's differs by under 1%. The density of states on the mesh for the Fermi surface is 11% above the converged one, so λ is probably about as much too high. The figure that is given for the states at the Fermi level is the converged one, and not the mesh's. These numbers are from the run at 15, 30 and 119 Å.", "The Fermi level lies on a narrow peak, where the density of states is 42% above its mean over about 0.2 eV either way. The smeared phonons don't feel that peak, and scattering would wash it out, so λ may be too high."], "on_the_method": {"known_error": "In our tests on 16 heavy metals it gave 0.6 to 1.3 times the measured resistivities, and typically 0.85 times. Those runs had passed the checks that this one failed."}}, "run_times": {"this_property": ["PBEsol single point, 2 runs (17 atoms): 5 s (3×3×3 k-mesh) and 17 s (256 k-points) on 4 vCPUs (Intel Xeon).", "PBEsol relaxation (17 atoms, 5×5×5 k-mesh, 5 steps): 14 s on 4 vCPUs (Intel Xeon).", "PBEsol+SOC DFPT electron–phonon coupling with its ground state, Boltzmann resistivity and Eliashberg equations, 2 runs (17 atoms, 4×4×4 k-mesh, 2×2×2 q-mesh): 40 min (12×12×12 fine k- and q-mesh) and 47 min (16×16×16 fine k- and q-mesh) on 60 vCPUs (Intel Xeon).", "Together these used 87 vCPU-hours."]}}